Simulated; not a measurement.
{"formula": "Sr5In3", "space_group": "I4/mcm", "property": "surface energy and work function", "of": {"face": "(0 0 1)", "termination": "half a plane of In, with 2 Sr at 1.74 Å beneath it as cut"}, "method": {"name": "r²SCAN on a slab", "program": "dft", "known_error": "In our r²SCAN tests on four faces of Fe and Ni, work functions were 0.25 to 1.0 eV too low, and Fe's mean surface energy matched measurement; other magnets' are untested."}, "notes": ["Those differ slightly, which adds to the error of any difference between the runs, and can by itself fail a check.", "The slab was started in the crystal's magnetic order, and no other was tried at the face.", "The surface stress is rough: in our test on one face of a metal, it went from 0.8 to 1.9 N/m with the mesh and the thickness.", "The cut leaves half of one plane on each side, and a face that ends in a whole plane can have very different values.", "The cut breaks 13.0 Sr–In (3.67 to 4.13 Å) and 5.2 Sr–Sr (3.92 Å) bonds per nm², for the two new faces together.", "The slab is bare and stoichiometric. A learned potential (PET-OMat) chose its cut and starting positions, from which r²SCAN relaxed it, with its middle held. A reconstruction may have been missed, and no other thickness was tried."], "caution": "The crystal's structure or ground state is in some doubt; see the notes after the results.", "structure": {"cell": {"a": 8.778, "c": 16.511}, "sites": [["Sr", "4c", 0, 0, 0], ["Sr", "16l", 0.1772, 0.6772, 0.1446], ["In", "4a", 0, 0, 0.25], ["In", "8h", 0.3865, 0.8865, 0]], "relaxed_in": "r²SCAN", "starting_structure": "a measured one from the Crystallography Open Database", "slab": {"atoms": 32, "thickness_A": 16.5, "surface_cell": {"a": 8.78, "b": 8.78, "gamma": 90.0}}}, "values": {"surface_energy_J_per_m2": 0.48, "work_function_eV": 2.95, "tensile_surface_stress_averaged_over_directions_N_per_m": -0.6, "outer_atoms_move_out_from_slab_middle_A": {"In": -0.93}}, "ground_state": {"method": "r²SCAN", "program": "dft", "energy_above_hull_meV_per_atom": 9, "magnetic_order": "ferromagnetic", "kind_of_order_is_decided_in_this_method": false}, "notes_on_the_results": {"notes": ["Another cut of this face gives 0.49 J/m², as the mean of its two sides.", "The remaining notes are on the crystal's structure and ground state.", "The magnetic order is undecided, since a rougher run with opposed spins, which are slight within the atomic spheres, ended near or below parallel spins and wasn't followed up. DFT often gives a metal weak moments that the real one lacks, so this one's may not be real."]}, "run_times": {"this_property": ["The learned potential PET-OMat, first guess at the structure, which DFT may not use (16 atoms): 13 s on 4 vCPUs (AMD EPYC).", "The learned potential PET-OMat, screening and relaxations of candidate slabs, 3 runs (at most 96 atoms): from 61 s (1 face) to 7.1 min (14 faces) on 16 vCPUs, summing to 9.7 min.", "r²SCAN relaxation in a fixed cell, 5 runs (spin-polarised, cell with vacuum): from 2.7 min (32 atoms, 25 k-points, 5 steps) to 22 min (32 atoms, 20 k-points, 7 steps) on 16 vCPUs (AMD EPYC), summing to 54 min.", "r²SCAN relaxation in a fixed cell (64 atoms, 12 k-points, spin-polarised, cell with vacuum, 8 steps): 18 min on 32 vCPUs (AMD EPYC).", "r²SCAN single point, 7 runs (spin-polarised): from 2.2 min (32 atoms, 49 k-points, cell with vacuum) to 17 min (32 atoms, 42 k-points, cell with vacuum) on 16 vCPUs (AMD EPYC), summing to 43 min.", "r²SCAN single point (64 atoms, 24 k-points, spin-polarised, cell with vacuum): 12 min on 32 vCPUs (AMD EPYC).", "r²SCAN single point, with its SCF unconverged (48 atoms, 30 k-points, spin-polarised, cell with vacuum): 2.6 h on 16 vCPUs (AMD EPYC).", "r²SCAN single point (48 atoms, 30 k-points, spin-polarised, cell with vacuum): 68 min on 32 vCPUs (AMD EPYC).", "r²SCAN single point (48 atoms, 30 k-points, spin-polarised, cell with vacuum): 3.5 h on 16 vCPUs (AMD EPYC).", "Together these used 178 vCPU-hours.", "These runs were for 6 cuts of its faces together."]}}